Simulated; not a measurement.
{"formula": "FeTiWO6", "space_group": "P4_2nm", "property": "lattice thermal conductivity", "of": {"temperature_K": 300}, "method": {"name": "harmonic phonons by finite displacements in r²SCAN+U", "program": "Our DFT code for the forces and phonopy 4.13 for the interpolation, with our own scripts for the force constants and sums", "known_error": "In our tests of r²SCAN, 11 of 136 crystals with a measured structure had an imaginary mode, and in 7 crystals whose lowest mode was at 20i to 73i cm⁻¹, VASP's lay within 9 cm⁻¹ of it."}, "notes": ["Its magnetic state has less symmetry than its space group, as has any distortion that comes with it, which can split modes, and where it makes two kinds of one named point, the softer is listed.", "The values leave out spin–orbit coupling.", "The remaining notes are on the crystal's structure and ground state.", "In our tests on oxides, the gap in r²SCAN with a U missed measured ones by 0.5 eV on average, and was about as often too wide as too narrow.", "r²SCAN+U can choose the wrong magnetic order, or give one to a crystal that really has none."], "caution": "Some of these results are doubtful; see the notes after them.", "values": {"conductivity_W_per_m_K": null}, "structure": {"cell": {"a": 4.691, "c": 8.964}, "sites": [["Fe", "2a", 0, 0, 0], ["Ti", "2a", 0, 0, 0.3294], ["W", "2a", 0, 0, 0.6687], ["O", "4c", 0.1867, 0.1867, 0.5022], ["O", "4c", 0.2066, 0.2066, 0.8152], ["O", "4c", 0.2109, 0.2109, 0.1779]], "relaxed_in": "r²SCAN+U (U = 2.5 eV on Fe, 1.4 eV on Ti and 3 eV on W)", "starting_structure": "a calculated one from the Alexandria database"}, "ground_state": {"method": "r²SCAN+U", "program": "our DFT code", "energy_above_hull_meV_per_atom": 33, "magnetic_order": "antiferromagnetic"}, "notes_on_the_results": {"notes": ["No conductivity was calculated, since the Boltzmann equation needs every phonon to be real.", "There are imaginary modes at 6 of the 8 wavevectors that were calculated. The lowest calculated mode is 65i cm⁻¹ at M. It has 66% of its kinetic energy on W and 32% on Ti, and moves the atoms mostly perpendicular to c. Ti moves furthest. So the crystal would distort at 0 K, unless zero-point motion prevents it. Heat can make such a structure stable, which harmonic phonons can't show."]}, "run_times": {"this_property": ["Our DFT code, r²SCAN+U single point, 245 runs (spin-polarised): from 37 s (36 atoms, 64 k-points) to 5.1 min (72 atoms, 32 k-points) on 16 vCPUs, summing to 6.4 h.", "Our DFT code, PBEsol+U single point, 2 runs (36 atoms, 24 k-points, spin-polarised): 33 s each on 4 vCPUs (AMD EPYC).", "Our DFT code, PBEsol+U single point (36 atoms, 108 k-points, spin-polarised): 63 s on 16 vCPUs (AMD EPYC).", "Our DFT code, PBEsol+U search for the lowest filling of the orbitals (36 atoms, 12 k-points, spin-polarised, light settings): 3.4 min on 4 vCPUs (AMD EPYC).", "Our DFT code, PBEsol+U relaxation (36 atoms, 24 k-points, spin-polarised, 7 steps): 16 s on 16 vCPUs (AMD EPYC).", "Our DFT code, PBEsol+U single point with band energies, 3 runs (36 atoms, 108 k-points, spin-polarised): from 59 s (bands at 17 k-points) to 1.7 min (bands at 61 k-points) on 16 vCPUs (AMD EPYC), summing to 4.2 min.", "Our DFT code, PBEsol+U DFPT permittivity and Born charges with their ground state (36 atoms, 60 k-points, 240-point k-mesh for the field's response in a reduced basis, spin-polarised): 11 min on 32 vCPUs (AMD EPYC).", "phonopy, phonon spectrum and thermal properties from given force constants (18 atoms): 6 s on 4 vCPUs (AMD EPYC).", "phonopy, phonon density of states from given force constants (18 atoms): 2 s on 4 vCPUs (AMD EPYC).", "Together these used 110 vCPU-hours."]}}